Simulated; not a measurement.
{"formula": "K4Ce3InS8", "space_group": "R-3m", "property": "plasma frequency and Fermi velocity", "method": {"name": "r²SCAN+rVV10", "program": "The DFT code and BoltzTraP2 26.3.1", "known_error": "In our tests on 28 metals, its plasma frequencies missed the measured ones by 13% in the median and were mostly too high, most of all in the magnets Fe and FeSn, at 1.7 and 2.6 times the measured."}, "notes": ["BoltzTraP2 interpolated the bands from 146 irreducible k-points. The sums over the Fermi surface are at 300 K, without spin–orbit coupling. The plasma frequency is Drude's, unscreened. All electrons are taken to have one mean free path λ, which isn't calculated. Correlations that make electrons heavier are left out.", "These are the figures of the magnetic order that is given, and can change much with that order.", "Where Ce's 4f states lie at the Fermi level, their correlation can make the real velocity and plasma frequency far lower.", "The remaining notes are on the crystal's structure and ground state.", "r²SCAN leaves the 4f electron of trivalent Ce at the Fermi level, which can make an insulator a metal. A partly filled 4f shell has several states in r²SCAN, and a calculation can end in one that is up to 0.1 eV per atom above the lowest.", "r²SCAN+rVV10 can give a metal moments that are too large, or that the real one lacks, and can choose the wrong order."], "caution": "The crystal's structure or ground state is in some doubt; see the notes after the results.", "values": {"plasma_frequency_eV": 0.82, "rms_fermi_velocity_1e5_m_per_s": 1.42, "resistivity_times_mean_free_path_1e-16_ohm_m2": 244, "lowest_plasma_frequency_eV": 0.36, "highest_plasma_frequency_eV": 0.97, "resistivity_times_mean_free_path_along_best_axis_1e-16_ohm_m2": 177, "resistivity_times_mean_free_path_along_worst_axis_1e-16_ohm_m2": 998, "spin_polarisation_of_current_percent": 1}, "structure": {"cell": {"a": 8.269, "c": 21.849}, "sites": [["K", "3a", 0, 0, 0], ["K", "9e", 0.5, 0, 0], ["Ce", "9d", 0.5, 0, 0.5], ["In", "3b", 0, 0, 0.5], ["S", "6c", 0, 0, 0.2373], ["S", "18h", 0.1732, 0.8268, 0.0979]], "relaxed_in": "r²SCAN+rVV10", "starting_structure": "a calculated one from the Alexandria database"}, "ground_state": {"method": "r²SCAN+rVV10", "program": "dft", "energy_above_hull_meV_per_atom": 39, "magnetic_order": "ferromagnetic", "kind_of_order_is_decided_in_this_method": false}, "notes_on_the_results": {"notes": ["The plasma frequency is 0.97 eV in the ab plane and 0.36 along c, with a root mean square of 0.82.", "The resistivity times λ is 177 × 10⁻¹⁶ Ω m² in the ab plane and 998 along c, with a harmonic mean of 244.", "The mean plasma frequency is 0.58 eV for the majority spin and 0.58 eV for the minority spin, which add in squares. In these sums the two spins have 0.32 and 0.02 states per eV and atom, with root-mean-square velocities of 1.04 and 3.99 × 10⁵ m/s. With one relaxation time, the current's spin polarisation is 1%, in favour of the majority spin.", "The remaining notes are on the crystal's structure and ground state.", "The magnetic order is undecided, since the lowest states are too close to rank with confidence."]}, "run_times": {"this_property": ["r²SCAN+rVV10 single point with band energies, 5 runs (16 atoms, 8×8×8 k-mesh, spin-polarised): from 30 s (bands at 65 k-points) to 2.7 min (bands at 320 k-points) on 16 vCPUs, summing to 9.0 min.", "BoltzTraP2, band interpolation and Boltzmann transport, 3 runs (16 atoms, 5 bands): from 2 s (32 irreducible k-points) to 2 s (146 irreducible k-points) on 4 vCPUs (AMD EPYC), summing to 6 s.", "Together these used 2.4 vCPU-hours."]}}